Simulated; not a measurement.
{"formula": "C6H8K2O8", "space_group": "P2_1/c", "property": "effective masses", "method": {"name": "r²SCAN+rVV10 without spin–orbit coupling or phonons, as the bare bands' conductivity masses, averaged over each edge's carriers at 300 K", "program": "The DFT code and BoltzTraP2 26.3.1"}, "notes": ["A carrier's mass is the harmonic mean over directions.", "The distance to the next band is the least at one k-point, among the states within 0.1 eV of the edge.", "A density-of-states mass gives the effective density of states at 300 K, and can lie under the conductivity mass where a band isn't parabolic.", "Coordinates of k are in the reciprocal axes of the conventional cell.", "The remaining notes are on the crystal's structure and ground state.", "The gap in r²SCAN+rVV10 is typically 20 to 30% too narrow, by our tests."], "caution": "Some of these results are doubtful; see the notes after them.", "values": {"electron_mass_mₑ": 28, "electron_masses_by_direction_mₑ": {"along b": 20, "at 18° from [10−1]": 34, "at 31° from [101]": 38}, "electron_density_of_states_mass_mₑ": 24, "effective_density_of_conduction_states_at_300_K_per_cm3": 2.9e+21, "conduction_bottom_at": "zone-boundary point k = (0.5, 0, 0)", "distance_to_the_next_conduction_band_eV": 0.0, "hole_mass_mₑ": 5.5, "hole_masses_by_direction_mₑ": {"along b": 3.4, "at 3° from c": 4.3, "at 3° from the normal to the bc plane": 44}, "hole_density_of_states_mass_mₑ": 8.0, "effective_density_of_valence_states_at_300_K_per_cm3": 5.6e+20, "valence_top_at": "near k = (0.17, 0, 0.03)", "distance_to_the_next_valence_band_eV": 0.0}, "structure": {"cell": {"a": 4.898, "b": 7.067, "c": 13.028, "beta": 95.1}, "sites": [["K", "4e", 0.0421, 0.1991, 0.1828], ["H", "4e", 0.0856, 0.1928, 0.9294], ["H", "4e", 0.2553, 0.5301, 0.0622], ["H", "4e", 0.3678, 0.6804, 0.4767], ["H", "4e", 0.4529, 0.5245, 0.8054], ["C", "4e", 0.4369, 0.6411, 0.6374], ["C", "4e", 0.4709, 0.5525, 0.0487], ["C", "4e", 0.4856, 0.2333, 0.9619], ["O", "4e", 0.1944, 0.6666, 0.659], ["O", "4e", 0.2225, 0.1873, 0.9896], ["O", "4e", 0.3519, 0.52, 0.8679], ["O", "4e", 0.3861, 0.0497, 0.8061]], "relaxed_in": "r²SCAN+rVV10", "starting_structure": "a measured one from the Crystallography Open Database"}, "ground_state": {"method": "r²SCAN+rVV10", "program": "dft", "energy_above_hull_meV_per_atom": 140, "magnetic_order": "none"}, "notes_on_the_results": {"notes": ["HSE06 puts the conduction bottom near k = (0.05, 0.41, −0.02), so the electrons' masses may differ from these.", "HSE06 puts the valence top at Γ, so the holes' masses may differ from these."], "on_the_method": {"known_error": "We have no test on bands as narrow as its electrons' and holes', whose masses depend strongly on the functional, and whose real carriers often hop as small polarons."}}, "run_times": {"this_property": ["r²SCAN+rVV10 single point with band energies, 6 runs (48 atoms, 24 k-points): from 7 s (bands at 2 k-points) to 42 s (bands at 320 k-points) on 16 vCPUs (AMD EPYC), summing to 2.6 min.", "BoltzTraP2, band interpolation and Boltzmann transport (48 atoms, 10 bands, 483 irreducible k-points): 5 s on 4 vCPUs (Intel Xeon).", "Together these used 41 vCPU-minutes."]}}